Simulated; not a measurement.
{"formula": "HgZnTe2", "space_group": "I-42d", "property": "surface energy and band edges", "of": {"face": "(1 1 0)", "termination": "Te, with HgZn at 0.12 Å beneath it as cut"}, "method": {"name": "r²SCAN+rVV10 on a slab, with HSE06 for the band edges that are marked so", "program": "dft", "known_error": "In our tests on ten faces, ionisation energies were on average 0.4 eV off in HSE06 and 0.8 in r²SCAN, and up to 1.1 and 1.7 too low (MgO), and seven faces' affinities 0.3 and 0.4 eV off on average, and up to 0.9 and 1.2; the surface energy is untested."}, "notes": ["The cut breaks 3.6 Hg–Te (2.82 Å) and 3.6 Zn–Te (2.63 Å) bonds per nm², for the two new faces together.", "The slab is bare and stoichiometric. A learned potential (PET-OMat) chose its cut and starting positions, from which r²SCAN+rVV10 relaxed it, with its middle held. A reconstruction may have been missed.", "The remaining notes are on the crystal's structure and ground state.", "The ground state's two gaps alone don't show whether spin–orbit coupling has inverted the bands.", "Without spin–orbit coupling, a narrow gap in r²SCAN+rVV10 of a compound of Sb, Te, Hg or Tl can be too wide as well as too narrow.", "With spin–orbit coupling a gap in r²SCAN+rVV10 is usually too narrow, unless the bands are inverted, so it needn't be nearer the real one than the gap without."], "caution": "Some of these results are doubtful; see the notes after them.", "structure": {"cell": {"a": 6.312, "c": 12.513}, "sites": [["Hg", "4a", 0, 0, 0], ["Zn", "4b", 0, 0, 0.5], ["Te", "8d", 0.2757, 0.25, 0.125]], "relaxed_in": "r²SCAN+rVV10", "starting_structure": "a calculated one from the Open Quantum Materials Database", "slab": {"atoms": 40, "thickness_A": 22.3, "surface_cell": {"a": 7.69, "b": 7.69, "gamma": 109.0}}}, "values": {"surface_energy_J_per_m2": 0.35, "ionisation_energy_eV": 5.2, "electron_affinity_eV": 4.61, "ionisation_energy_hse06_eV": 5.43, "electron_affinity_hse06_eV": 4.38, "gap_at_face_eV": 0.59, "tensile_surface_stress_averaged_over_directions_N_per_m": 0.3, "outer_atoms_move_out_from_slab_middle_A": {"Te": 0.22}}, "ground_state": {"method": "r²SCAN+rVV10", "program": "dft", "energy_above_hull_meV_per_atom": 3, "magnetic_order": "none"}, "notes_on_the_results": {"notes": ["The values leave out spin–orbit coupling, which takes the crystal's gap from 0.59 to 0.34 eV, and can move both band edges. If it inverts the bands, the real face may have states that cross the gap."]}, "run_times": {"this_property": ["The learned potential PET-OMat, first guess at the structure, which DFT may not use (8 atoms): 6 s on 4 vCPUs (AMD EPYC).", "The learned potential PET-OMat, screening and relaxations of candidate slabs, 3 runs (at most 128 atoms): from 44 s (1 face) to 3.1 min (13 faces) on 16 vCPUs, summing to 5.4 min.", "r²SCAN+rVV10 relaxation in a fixed cell, 6 runs (cell with vacuum): from 25 s (16 atoms, 16 k-points, 4 steps) to 2.6 min (64 atoms, 8 k-points, 5 steps) on 16 vCPUs (AMD EPYC), summing to 7.1 min.", "r²SCAN+rVV10 single point, 12 runs: from 15 s (16 atoms, 25 k-points, cell with vacuum) to 1.9 min (64 atoms, 10 k-points, cell with vacuum) on 16 vCPUs (AMD EPYC), summing to 7.7 min.", "r²SCAN+rVV10 single point, 3 runs: from 15 s (8 atoms, 128 k-points) to 21 s (8 atoms, 150 k-points) on 4 vCPUs (AMD EPYC), summing to 56 s.", "r²SCAN+rVV10 single point with band energies, 3 runs (cell with vacuum): from 42 s (24 atoms, 25 k-points, bands at 20 k-points) to 3.1 min (64 atoms, 10 k-points, bands at 14 k-points) on 16 vCPUs (AMD EPYC), summing to 5.7 min.", "r²SCAN+rVV10 single point with band energies (8 atoms, 75 k-points, bands at 1 k-point): 7 s on 4 vCPUs (AMD EPYC).", "HSE06 single point (8 atoms, 75 k-points): 21 s on 16 vCPUs (AMD EPYC).", "HSE06 single point, 2 runs (9 k-points, cell with vacuum): 6.3 min (16 atoms) and 13 min (24 atoms) on 16 vCPUs (AMD EPYC).", "HSE06 single point (40 atoms, 3 k-points, cell with vacuum): 24 min on 32 vCPUs (AMD EPYC).", "Together these used 25 vCPU-hours.", "These runs were for 3 cuts of its faces together."]}}